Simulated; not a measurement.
{"formula": "Ba2MgSi2O7", "space_group": "C2/c", "property": "point defect", "of": {"defect": "Li on Mg's site"}, "method": {"name": "DD-RSH-CAM supercell at one k-point, with the atoms held where r²SCAN left them after a search in PBEsol, and corrected for its size", "program": "VASP 6.6.1, with our DFT code for the band gap and the permittivities, and pydefect 0.10.1 for the correction", "known_error": "Four deep acceptors' levels were 0.4 to 1.2 eV deeper than measured."}, "notes": ["Charges from +1 to −1 were calculated, in a supercell of 72 atoms whose images lie 9.6 Å apart. There, at one mean-value k-point, away from Γ, VASP relaxed nine defect structures with PBEsol, and then, with r²SCAN, the best at each charge that the defect held. A relaxation stops, often at its first step in the second functional, once it is predicted to gain under 4 meV more in the first or 8 meV in the second, and that gain is counted. One that runs out of steps may have up to 50 meV left. The size correction (after Kumagai and Oba) uses a static permittivity of 7.3 to 9.7 by axis.", "Only the nearest neighbours are listed, so longer bonds may be left out.", "In our tests on nine oxides of Zn, Cd or main-group metals, DD-RSH-CAM's gap was always wider than the measured one, by 0.7 eV on average. So this gap may be too wide, and levels may lie nearer one edge or both than is given.", "The remaining notes are on the crystal's structure and ground state.", "The gap in r²SCAN is typically 20 to 30% too narrow, by our tests."], "caution": "Some of these results are doubtful; see the notes after them.", "values": {"host_band_gap_eV": 8.46, "stable_charges": [0, -1], "further_charges_may_be_stable": true, "transition_levels": [{"charges": "0/-1", "above_valence_band_eV": 2.61, "below_conduction_band_eV": 5.85}]}, "structure": {"cell": {"a": 8.429, "b": 10.739, "c": 8.463, "beta": 110.77}, "sites": [["Ba", "8f", 0.2264, 0.0437, 0.4742], ["Mg", "4e", 0, 0.7417, 0.25], ["Si", "8f", 0.1145, 0.2835, 0.1367], ["O", "4e", 0, 0.3343, 0.25], ["O", "8f", 0.0291, 0.3523, 0.9551], ["O", "8f", 0.1105, 0.1337, 0.132], ["O", "8f", 0.1983, 0.1567, 0.7673]], "relaxed_in": "r²SCAN", "starting_structure": "a calculated one from the Materials Project"}, "ground_state": {"method": "r²SCAN", "program": "our DFT code", "energy_above_hull_meV_per_atom": 0, "magnetic_order": "none"}, "notes_on_the_results": {"notes": ["VASP then ran DD-RSH-CAM on three of the defect's structures and on the perfect cell, with the atoms held. Those are the states that were stable in r²SCAN or might become so, and the hybrid hasn't tested any other charge. The valence-band top is the perfect cell's highest level, moved by r²SCAN's step from its k-point to the true top, and the gap of 8.5 eV is DD-RSH-CAM's by our DFT code. DD-RSH-CAM's share of exact exchange falls from 100% at short range to 35% at long range, which is the inverse of the crystal's electronic permittivity, and is half way between at 0.3 Å.", "As the Fermi level rises through the gap, the defect's charge goes from 0 to −1. (0/−1) lies 2.61 eV above the valence-band top and 5.85 eV below the conduction-band bottom. No positive state was found to be stable in the gap (but no starting structure put a second hole into the first one's distortion).", "Counting from the valence-band top, the study from r²SCAN's energies, in HSE06's gap of 6.3 eV, has (0/−1) at 1.75 eV. That puts (0/−1) 4.51 eV below HSE06's conduction-band bottom. That study's energy at a charge of 0 isn't plain r²SCAN's, whose self-interaction tends to spread a carrier. The trapped hole's energy is taken from its orbital, as calculated in the same structure without that carrier.", "At a charge of −1, it has 4 O at 1.95 to 2.00 Å, where Mg had 4 O at 1.95 Å. At a charge of 0, with one unpaired electron and 71% of the atoms' spin on one O, it has 4 O at 1.89 to 1.96 Å, where Mg had 4 O at 1.95 Å.", "At a charge of 0, DD-RSH-CAM leaves a force of 1.8 eV/Å, net of any in the perfect cell, on an atom, so that state might gain up to some tenths of an eV by relaxing. With self-interaction taken out, the study in r²SCAN traps a hole 1.75 eV from the valence-band top, at a charge of 0. Methods can differ by half an eV or more on such a carrier, even on one structure.", "At a charge of +1, r²SCAN's own state would be stable. It is left out, since this method can't put a further hole's energy on the same footing as the trapped first one's, so the defect may well turn positive.", "Another form of this crystal is 1 meV per atom lower, so this one may be unstable to a distortion that this supercell can't hold."]}, "run_times": {"this_property": ["Our DFT code, r²SCAN DFPT permittivity and Born charges with their ground state (24 atoms, 30 k-points, further k-points of its own for the field's response): 19 s on 16 vCPUs (AMD EPYC).", "Our DFT code, RPA@r²SCAN dielectric matrix at one q-point with its ground state (24 atoms, 2 k-points, 1,494 empty bands, 150 eV screening cutoff): 41 s on 16 vCPUs (AMD EPYC).", "Our DFT code, DD-RSH-CAM single point (24 atoms, 18 k-points): 57 s on 16 vCPUs (AMD EPYC).", "Our DFT code, DD-RSH-CAM's screened stand-in single point with band energies (24 atoms, 18 k-points, bands at 1 k-point): 85 s on 16 vCPUs (Intel Xeon).", "Our DFT code, r²SCAN single point (24 atoms, 30 k-points): 12 s on 4 vCPUs (AMD EPYC).", "Our DFT code, HSE06 single point with band energies (24 atoms, 18 k-points, bands at 1 k-point): 72 s on 16 vCPUs (AMD EPYC).", "Our DFT code, r²SCAN single point with band energies (24 atoms, 63 k-points, bands at 4 k-points): 9 s on 16 vCPUs (AMD EPYC).", "Our DFT code, r²SCAN DFPT Γ-point phonons, permittivity and Born charges with their ground state (24 atoms, 30 k-points, further k-points of its own for the field's response): 49 s on 16 vCPUs (AMD EPYC).", "pydefect, finite-size charge corrections, 16 runs: 2 s each on 4 vCPUs, summing to 32 s.", "Its runs, timed or not, include those on the perfect crystal, and the semilocal search for the defect's structures."]}}